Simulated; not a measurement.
{"formula": "Rb2PtI6", "space_group": "Fm-3m", "property": "dielectric response", "method": {"name": "r²SCAN perturbation theory for the field, and r²SCAN+rVV10 finite displacements for the vibrations, at 0 K", "program": "dft", "known_error": "In our tests against measurements, in r²SCAN, electronic permittivities over 5, in transition metals' compounds, were typically 16% too high (12 crystals), and static ones under 20 in those compounds were 13% off (10, mostly measured at room temperature)."}, "notes": ["In our tests on crystals that have gaps under 1.5 eV and no Pb or Bi, the electronic permittivity was up to 40% off.", "The indices and the reflectance, at normal incidence, hold well below the gap and above the vibrations, and the polarisability is by Clausius and Mossotti's relation.", "Tensors have x along a and y in the plane of a and b, and a Born tensor is that of the atom at its site's listed position, with a row for each direction of the field.", "The listed frequencies are harmonic, at Γ and transverse, with each degenerate set given once, and a negative one is imaginary. Stability away from Γ wasn't calculated.", "The values leave out spin–orbit coupling."], "caution": "Some of these results are doubtful; see the notes after them.", "structure": {"cell": {"a": 11.178}, "sites": [["Rb", "8c", 0.25, 0.25, 0.25], ["Pt", "4a", 0, 0, 0], ["I", "24e", 0.2403, 0, 0]], "relaxed_in": "r²SCAN+rVV10", "starting_structure": "a measured one from the Crystallography Open Database"}, "values": {"static_permittivity": 8.59, "electronic_permittivity": 5.37, "ionic_permittivity": 3.22, "refractive_index": 2.32, "principal_refractive_indices": [2.318, 2.318, 2.318], "birefringence": 0.0, "reflectance_below_the_gap": 0.158, "electronic_polarisability_Å3_per_formula_unit": 49.4, "static_permittivity_tensor": [[8.59, 0, 0], [0, 8.59, 0], [0, 0, 8.59]], "electronic_permittivity_tensor": [[5.37, 0, 0], [0, 5.37, 0], [0, 0, 5.37]], "born_charges_e": [{"site": "Rb", "mean": 1.29}, {"site": "Pt", "mean": 0.48}, {"site": "I", "mean": -0.51, "tensor": [[-1.65, 0, 0], [0, 0.06, 0], [0, 0, 0.06]]}], "infrared_active_frequencies_cm-1": [50, 91, 182], "permittivity_that_each_adds": [3.01, 0.11, 0.1], "other_optical_frequencies_cm-1": [-16, 46, 60, 81, 131, 156], "highest_polar_longitudinal_frequency_cm-1": 184}, "ground_state": {"method": "r²SCAN+rVV10", "program": "dft", "energy_above_hull_meV_per_atom": 0, "magnetic_order": "none"}, "notes_on_the_results": {"notes": ["The least direct gap is only 0.48 eV in r²SCAN+rVV10, whose gaps are usually too narrow, so the electronic permittivity and the figures that grow with it may be too large. In our tests r²SCAN's ε∞ was 7% above measurement in GaAs, but 29% in Cu₂O, whose band edge has d states.", "Of the 3.22 that the ions add to the mean permittivity, 3.01 comes from the vibration at 50 cm⁻¹ (kinetic energy 82% Rb and 12% I).", "The lowest optical vibration's kinetic energy is 100% I, and the highest one's 64% Pt and 36% I.", "The lowest frequency is too near zero to tell whether the crystal would distort, since for such a vibration a real one under 20 cm⁻¹ can't be told from an imaginary one.", "The structure's symmetry forbids piezoelectricity.", "The remaining notes are on the crystal's structure and ground state.", "An estimate puts this formula's other structure higher. It rests on a stored DFT result in the DFT code's r²SCAN, shifted by a fit to the scale of the DFT code's r²SCAN+rVV10. Only the shift depends on a structure that a learned potential relaxed.", "In r²SCAN+rVV10, a gap as narrow as this crystal's is often half the real one, or less."]}, "run_times": {"this_property": ["r²SCAN+rVV10 finite-difference Γ-point phonons with their ground state (9 atoms, 5×5×5 k-mesh): 35 s on 16 vCPUs (AMD EPYC).", "r²SCAN DFPT permittivity and Born charges with their ground state (9 atoms, 5×5×5 k-mesh, 7×7×7 k-mesh for the density and further k-points of its own for the field's response): 81 s on 16 vCPUs (AMD EPYC).", "Together these used 31 vCPU-minutes."]}}